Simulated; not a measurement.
{"title": "Br• breaking the Ge–Ge back bond of (*Ge)₂GeBr₂, on Ge(111), with one H on each top Ge atom (after 1 HBr)", "sort": "a radical's attack on a back bond", "process": "chemical etching, by neutral molecules or atoms in a vacuum, with no ions, light or solvent", "equation": "(*Ge)₂GeBr₂ + Br(g) → (*Ge)GeBr₃ + *Ge•", "notation": "A star marks an atom that is bound to the rest of the solid, a dot a dangling bond, and (g) one molecule or atom in the gas.", "surface": "Ge(111), with one H on each top Ge atom. On the reacting Ge atom, Br took the place of H. The surface had already been through (*Ge)₃GeBr + HBr(g) → (*Ge)₂GeBr₂ + *GeH. Each earlier step gave the lowest such product that a search found, whatever its barrier.", "molecules": ["Br, bromine atom"], "series": [{"series": "A radical breaks one of a surface atom's bonds (the etchant: Br; the atom's end groups: Br₂; the atom's bonds to the solid: 2; the atom that the radical attacks: the reacting one; the earlier steps: 1 × HBr; the kind of bond: one to the solid)", "what_changes": "the surface and its site, and where an atom has unlike bonds the one that breaks", "here": "Ge(111), with one H on each top Ge atom; site 1; (*Ge)₂GeBr₂; bond to *Ge (a back bond)"}, {"series": "A radical breaks one of a surface atom's bonds (the etchant: Br; the surface: Ge(111), with one H on each top Ge atom; the site: 1; the atom's end groups at first: Br; the atom that the radical attacks: the reacting one; the kind of bond: one to the solid; the earlier steps' gas: HBr)", "what_changes": "the number of earlier steps on that atom", "here": "1, (*Ge)₂GeBr₂, bond to *Ge (a back bond)"}, {"series": "A radical breaks one of a surface atom's bonds (the etchant: X; the surface: Ge(111), with one H on each top Ge atom; the site: 1; the bond: to *Ge (a back bond); the atom's end groups: X₂; the atom's bonds to the solid: 2; the atom that the radical attacks: the reacting one; the earlier steps: 1 × HX)", "what_changes": "the halogen X", "here": "Br"}], "method": {"slab": "The slab was cut from the bulk crystal, with 3 bilayers and an H-capped back. The lowest bilayer and its H are held. For this record DFT relaxed all but the 27 held atoms of the slab's 74 (Ge₅₄H₁₈Br₂), in a periodic cell of 12.00 by 12.00 Å at 120° (1.25 nm²) that is 27.5 Å high.", "dft": "Plane-wave PAW DFT, with a cutoff of 510 eV (around which the plane waves fade out), a 2×2 mesh of k-points shifted from Γ by 0.5 and 0.5 of a step, Gaussian smearing of 0.01 eV and a dipole correction. Each gas is one molecule in a box, at the same cutoff. Structures were converged on r²SCAN+rVV10's own forces, to 0.03 eV/Å unless a doubt says otherwise, by our optimiser, in which a learned potential only chooses the next point. Each energy is then a single point with a search for lower electronic states, magnetic ones included. The values in HSE06-D3(BJ), rev-vdW-DF2 and RPBE are such single points on r²SCAN+rVV10's structures, and not those methods' own minima or saddles. RPBE has no dispersion term, so can put a state that dispersion binds, as it does a large adsorbed molecule, far too high.", "search": "Paths were searched with the potential PET-MAD (PET-MAD-S 1.6, learned from r²SCAN without spin), with D3(BJ) added. From 2 choices of reacting atoms it relaxed 80 poses with the bonds half made, tried to climb from 4 of them to saddles, and drove the bonds from 26 other starts, and found 0 paths. The lowest paths, if any, were then tried in DFT. A lower path, or another reaction altogether, may exist. Any barrier between the gas and the path's start wasn't searched for in DFT. Beside those counts, a second search from 24 new starts, with another learned potential, offered DFT two further paths. Paths that begin after some other reaction were refused. The lowest product was also sought by a second search, from new starts. Products with no other broken bond were also sought from every side of the bond. DFT's best path from those searches strayed from the named mechanism, with its top at -0.89 eV from the reactants apart in r²SCAN+rVV10. In a further try DFT led the etchant to the bond along 5 open lines, which PET-MAD had helped to choose. On a line, one of the etchant's atoms was held near points 0.2 Å apart while the rest relaxed roughly, and was then let go. Saddles were sought freely from the humps of any line that ended as asked. Of 5 starts, 4 gave the step's new bonds with no other change, and 1 took the etchant to another atom or bond. On 2 lines of the former, the saddle that was found led elsewhere. The path that is given came from that try.", "zero_point_terms": "They are harmonic, from the vibrations of 11 atoms at and around the reacting bonds, with all the others held.", "warnings": "The optimiser's points go through the program's interface for dynamics, which can warn of a trajectory's energy whenever the search jumps to an unrelated structure. A real change of electronic state at a given structure shows against its single point, and is then listed as a doubt."}, "known_errors": ["For five abstractions of H from silanes and germane by H or Br atoms in the gas, whose measured activation energies are 0.03 to 0.22 eV, r²SCAN+rVV10 and HSE06-D3(BJ) gave no barrier, and CCSD(T) on r²SCAN+rVV10's paths was 67% too low, so all missed our mark. The highest step of one atom's removal didn't predict the measured activation energies of eight whole etches of Si and SiO₂, and missed our mark. Three of those, all by halogens or their atoms, had a stage for which no path to a stable product was found, and the other five were off by 0.8 eV on average (about 80%).", "In a random 44 steps with a whole barrier, a harder search from another seed moved that by a mean 0.04 eV (3%), and lowered no highest saddle by over 0.05 eV, but in two it found only a barrier 0.3 or 0.5 eV (5 or 48%) higher. Of eight with a partial or stray path, it lowered one by 1.05 eV (75% of those barriers' mean). Of 11 with no barrier, it gave a saddle in one. ", "Energies are electronic ones, extrapolated to no smearing, with no zero-point, thermal or entropy terms and no spin–orbit coupling. They hold for this slab and coverage, and the slab's size wasn't varied for this case.", "A surface that earlier steps prepared may not be in its lowest form. "], "doubts": ["Semilocal DFT spreads an unpaired electron too widely, which usually lowers a radical's barriers, and can remove them.", "Spin–orbit coupling is left out. It lowers a free halogen atom more than a bound one, so energies from the gas are too low, slightly for Cl and most for I.", "Some of these results are doubtful; see the notes after them."], "reacting_bonds": {"mechanism_searched": "The radical binds to the reacting Ge atom, and the bond parts. An attack on the bond's other atom is another step.", "site_and_mechanism": "directly", "bonds_to_form": ["Ge46–Br75"], "bonds_to_break": ["Ge46–Ge39"]}, "outcome": "No barrier was found along this path. DFT followed it to the reacted state. It starts 0.35 eV below the reactants apart, with the gas's nearest atom 3.5 Å from one of the surface's. The etchant was led in along one line, and was let go 2.8 Å from the atom at which it was aimed. From any point to a later one the energy rose by no more than 0.01 eV. A free etchant may well be drawn to another atom first.", "values": [{"quantity": "barrier from the path's start to its end", "definition": "No saddle was found, in r²SCAN+rVV10. The other methods didn't test that.", "eV": {"r²SCAN+rVV10": 0.0}}, {"quantity": "reaction energy", "definition": "The energy of the path's end less that of the reactants apart. It's negative where the step releases energy. The product is the minimum in which this path ends, and may not be the lowest.", "eV": {"r²SCAN+rVV10": -1.26, "HSE06-D3(BJ)": -1.08, "rev-vdW-DF2": -1.56, "RPBE": -1.21}, "agreement": "The slab's 3 methods with dispersion agree on the sign, and span 0.48 eV, or 38% of r²SCAN+rVV10's value. RPBE, without dispersion, has the same sign as r²SCAN+rVV10.", "zero_point_term_to_add_eV": {"r²SCAN+rVV10": 0.0}}], "notes": ["A separate search over sites and conformers found no product of this equation alone that lies more than 0.05 eV below this path's."], "states": {"about": "All of these are r²SCAN+rVV10's, unless a key names another method. An atom's number is its place in the cell, and a bonded neighbour is any atom within about 1.3 times the sum of the covalent radii, which at a saddle can be a mere contact. Energies count from the surface before the step, with any arriving gas far away. Stiff vibrations are the harmonic ones above 1300 cm⁻¹, of the atoms around the reacting bonds alone. Bader's charges are left out where their basins were doubtful, and on a slab with covalent bonds between like atoms, where their signs can mislead. Löwdin's are on another scale, and are too positive by the electrons that their orbitals miss, as their mean shows. Atoms' moments are Hirshfeld's. A slab's gap and edges are those of the whole thin slab at its k-points, surface states and underside included, so they aren't the material's own. Those points omit Γ, so they can overstate even the slab's gap, and serve only to compare states. The dipole is the whole cell's, and is positive where its positive end is on top.", "in_order": [{"state": "the surface before the step", "is": "a minimum", "lengths_Å": {"Ge46–Ge39": 2.5}, "stiff_vibrations_per_cm": [2054, 2095], "bonded_neighbours_Å": {"Ge39": "Ge48 2.43, Ge54 2.44, Ge46 2.50, Ge30 2.50", "Ge46": "Br73 2.36, Br72 2.39, Ge39 2.50, Ge37 2.50"}, "loewdin_charges_e": {"Ge39": 0.01, "Ge46": 0.4, "mean of all atoms": 0.03}, "gap_eV": {"r²SCAN+rVV10": 1.43, "HSE06-D3(BJ)": 1.81}, "band_edges_from_the_vacuum_eV": {"r²SCAN+rVV10": {"highest_filled": -5.2, "lowest_empty": -3.77}, "HSE06-D3(BJ)": {"highest_filled": -5.38, "lowest_empty": -3.56}}, "dipole_e_Å": -0.33}, {"state": "the arriving gas", "is": "an atom of Br", "bonded_neighbours_Å": {"Br75": "none"}, "loewdin_charges_e": {"Br75": 0.01, "mean of all atoms": 0.01}, "moments_muB": {"molecule": 1.0, "Br75": 1.0}}, {"state": "the path's start", "is": "no minimum, but the outer end of the line along which the etchant was led", "energy_eV": -0.35, "lengths_Å": {"Ge46–Br75": 5.24, "Ge46–Ge39": 2.5}}, {"state": "the path's end", "is": "a minimum", "energy_eV": -1.26, "lengths_Å": {"Ge46–Br75": 2.35, "Ge46–Ge39": 3.69}, "stiff_vibrations_per_cm": [2062, 2077], "bonded_neighbours_Å": {"Ge39": "Ge48 2.44, Ge30 2.44, Ge54 2.46", "Ge46": "Br72 2.35, Br75 2.35, Br73 2.36, Ge37 2.68", "Br75": "Ge46 2.35"}, "loewdin_charges_e": {"Ge39": -0.04, "Ge46": 0.5, "Br75": -0.2, "mean of all atoms": 0.03}, "gap_eV": {"r²SCAN+rVV10": 0.0, "HSE06-D3(BJ)": 0.0}, "dipole_e_Å": -0.51}]}, "structures": {"about": "Positions in Å of the reacting groups and the atoms that hold them, with the vacuum along +z. The minima and saddles are r²SCAN+rVV10's. The slab is periodic in its plane, so two bonded atoms may be printed a cell apart.", "the path's start": "Ge30 3.99 4.66 11.72; Ge37 1.90 8.07 14.21; Ge39 3.94 4.52 14.21; Ge46 3.39 6.56 15.53; Ge48 6.00 3.42 14.90; Ge54 1.91 3.31 14.84; Br72 2.04 5.80 17.34; Br73 4.99 7.49 17.00; Br75 1.44 9.13 19.66", "the path's end": "Ge30 3.99 4.61 11.67; Ge37 1.90 8.12 14.35; Ge39 3.95 4.77 14.11; Ge46 3.19 7.40 16.59; Ge48 5.91 3.50 14.81; Ge54 1.99 3.48 14.84; Br72 1.77 6.04 17.88; Br73 5.24 6.33 17.07; Br75 3.48 9.28 17.97"}, "notes_on_the_results": {"doubts": ["In the path's end the total moment doesn't fit the number of electrons, since levels are partly filled over the k-points. That is no true spin state of one reacting site."]}, "run_times": ["r²SCAN+rVV10 relaxation, with the learned potential PET-MAD choosing the steps, 12 runs (72 to 75 atoms): 45 to 1,974 s each on 16 vCPUs (AMD EPYC, Intel Xeon).", "r²SCAN+rVV10 single point, with a search for lower electronic states, 18 runs (72 to 75 atoms): 125 to 1,220 s each on 16 vCPUs (AMD EPYC, AMD EPYC 9755, Intel Xeon, Intel Xeon 6975P-C).", "search for the lowest product with the learned potential PET-MAD and D3(BJ), 2 runs (74 to 75 atoms): 146 to 210 s each on 16 vCPUs (AMD EPYC).", "r²SCAN+rVV10 relaxation of a molecule in the DFT code, with the learned potential PET-MAD choosing the steps, 2 runs (1 to 2 atoms): 11 to 67 s each on 8 vCPUs (AMD EPYC).", "r²SCAN+rVV10 single point of a molecule in the DFT code, with a search for lower electronic states, 2 runs (1 to 2 atoms): 13 to 63 s each on 8 vCPUs (AMD EPYC).", "relaxations with the learned potential PET-MAD and D3(BJ) (74 atoms): 123 s on 8 vCPUs (AMD EPYC).", "search for the step's paths with the learned potential PET-MAD and D3(BJ) (75 atoms): 2,450 s on 16 vCPUs (AMD EPYC).", "starts for a second search with the learned potential PET-MAD and D3(BJ) (75 atoms): 178 s on 8 vCPUs (AMD EPYC).", "searches for saddles and their ends with a learned potential, and not DFT (75 atoms): 167 s on one shared H100.", "single points on a second search's paths with the learned potential PET-MAD and D3(BJ) (75 atoms): 82 s on 4 vCPUs (AMD EPYC).", "r²SCAN+rVV10 search for saddles and their ends in the DFT code, with the learned potential PET-MAD choosing the steps (75 atoms): 4,371 s on 16 vCPUs (Intel Xeon).", "first guesses at the step's saddles with the learned potential PET-MAD and D3(BJ) (75 atoms): 197 s on 16 vCPUs (AMD EPYC).", "relaxations with a learned potential, and not DFT (75 atoms): 25 s on one shared H100.", "checks of the proposed structures with the learned potential PET-MAD and D3(BJ) (75 atoms): 16 s on 8 vCPUs (Intel Xeon).", "rev-vdW-DF2 single point of a molecule in the DFT code, with a search for lower electronic states (1 atoms): 55 s on 8 vCPUs (AMD EPYC).", "RPBE single point of a molecule in the DFT code, with a search for lower electronic states (1 atoms): 26 s on 8 vCPUs (AMD EPYC).", "HSE06-D3(BJ) single point of a molecule in the DFT code, with a search for lower electronic states (1 atoms): 24 s on 8 vCPUs (AMD EPYC).", "rev-vdW-DF2 single point, with a search for lower electronic states, 2 runs (74 to 75 atoms): 156 to 177 s each on 16 vCPUs (Intel Xeon).", "RPBE single point, with a search for lower electronic states, 2 runs (74 to 75 atoms): 97 to 98 s each on 16 vCPUs (AMD EPYC).", "HSE06-D3(BJ) single point, with a search for lower electronic states, 2 runs (74 to 75 atoms): 21 to 26 s each on one H100.", "rev-vdW-DF2 single points on 4 structures in the DFT code, with a search for lower electronic states (75 atoms): 1,149 s on 16 vCPUs (Intel Xeon).", "RPBE single points on 4 structures in the DFT code, with a search for lower electronic states (75 atoms): 485 s on 16 vCPUs (Intel Xeon).", "HSE06-D3(BJ) single points on 4 structures in the DFT code, with a search for lower electronic states (75 atoms): 86 s on one H100.", "r²SCAN+rVV10 force constants by finite differences in the DFT code, 6 runs (74 to 75 atoms): 1,635 to 4,359 s each on 16 vCPUs (AMD EPYC, Intel Xeon, Intel Xeon 6975P-C).", "r²SCAN+rVV10 force constants by finite differences in the DFT code (1 atoms): 67 s on 8 vCPUs (AMD EPYC).", "search for open lines to the bond with the learned potential PET-MAD and D3(BJ) (75 atoms): 554 s on 16 vCPUs (AMD EPYC).", "r²SCAN+rVV10 search for a direct attack in the DFT code, with the learned potential PET-MAD choosing the steps, 5 runs (75 atoms): 1,362 to 5,175 s each on 16 vCPUs (AMD EPYC, Intel Xeon).", "search for an intact product with the learned potential PET-MAD and D3(BJ) (75 atoms): 259 s on 16 vCPUs (AMD EPYC)."]}